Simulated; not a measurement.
{"formula": "CaFeSi2O6", "space_group": "C2/c", "property": "lattice thermal conductivity", "of": {"temperature_K": 300}, "method": {"name": "harmonic phonons by finite displacements in r²SCAN+U", "program": "Our DFT code for the forces and phonopy 4.13 for the interpolation, with our own scripts for the force constants and sums", "known_error": "In our tests of r²SCAN, 11 of 136 crystals with a measured structure had an imaginary mode, and in 7 crystals whose lowest mode was at 20i to 73i cm⁻¹, VASP's lay within 9 cm⁻¹ of it."}, "notes": ["Wavevectors q are in the reciprocal axes of the conventional cell.", "The remaining notes are on the crystal's structure and ground state.", "In our tests on oxides, the gap in r²SCAN with a U missed measured ones by 0.5 eV on average, and was about as often too wide as too narrow.", "r²SCAN+U can choose the wrong magnetic order, or give one to a crystal that really has none."], "caution": "Some of these results are doubtful; see the notes after them.", "values": {"conductivity_W_per_m_K": null}, "structure": {"cell": {"a": 9.848, "b": 9.034, "c": 5.256, "beta": 104.67}, "sites": [["Ca", "4e", 0, 0.1999, 0.25], ["Fe", "4e", 0, 0.5912, 0.25], ["Si", "8f", 0.2117, 0.0926, 0.7658], ["O", "8f", 0.1199, 0.4085, 0.1546], ["O", "8f", 0.1359, 0.2461, 0.6751], ["O", "8f", 0.1499, 0.0197, 0.006]], "relaxed_in": "r²SCAN+U (U = 2.5 eV on Fe)", "starting_structure": "a measured one from the Crystallography Open Database"}, "ground_state": {"method": "r²SCAN+U", "program": "our DFT code", "energy_above_hull_meV_per_atom": 0, "magnetic_order": "antiferromagnetic"}, "notes_on_the_results": {"notes": ["No conductivity was calculated, since the Boltzmann equation needs every phonon to be real.", "There are imaginary modes at 2 of the 6 wavevectors that were calculated. The lowest calculated mode is 191i cm⁻¹ at the zone-boundary point q = (1, 0, 0). It has 71% of its kinetic energy on O and 13% on Ca. O moves furthest. So the crystal would distort at 0 K, unless zero-point motion prevents it. Heat can make such a structure stable, which harmonic phonons can't show."]}, "run_times": {"this_property": ["Our DFT code, r²SCAN+U single point, 139 runs (spin-polarised): from 28 s (40 atoms, 48 k-points) to 4.1 min (80 atoms, 24 k-points) on 16 vCPUs, summing to 3.3 h.", "Our DFT code, PBEsol+U single point, 3 runs (40 atoms, spin-polarised): from 10 s (24 k-points) to 22 s (84 k-points) on 16 vCPUs (AMD EPYC), summing to 43 s.", "Our DFT code, PBEsol+U search for the lowest filling of the orbitals (40 atoms, 6 k-points, spin-polarised, light settings): 87 s on 4 vCPUs (AMD EPYC).", "Our DFT code, PBEsol+U relaxation (40 atoms, 24 k-points, spin-polarised, 6 steps): 18 s on 16 vCPUs (AMD EPYC).", "Our DFT code, PBEsol+U single point with band energies, 3 runs (40 atoms, 84 k-points, spin-polarised): from 24 s (bands at 10 k-points) to 51 s (bands at 81 k-points) on 16 vCPUs, summing to 1.7 min.", "Our DFT code, PBEsol+U DFPT permittivity and Born charges with their ground state (40 atoms, 45 k-points, 96-point k-mesh for the field's response in a reduced basis, spin-polarised): 10 min on 16 vCPUs (AMD EPYC).", "phonopy, phonon spectrum and thermal properties from given force constants (20 atoms): 18 s on 4 vCPUs (Intel Xeon).", "phonopy, phonon density of states from given force constants (20 atoms): 5 s on 4 vCPUs (Intel Xeon).", "Together these used 56 vCPU-hours."]}}